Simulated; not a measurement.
{"formula": "Ba2ZnSi2O7", "space_group": "C2/c", "property": "large polarons", "method": {"name": "r²SCAN, by Fröhlich's model and Feynman's solution of it, from the band masses, the Born charges and the vibrations at Γ", "program": "dft", "known_error": "In our tests on six simple semiconductors and halides, the electrons' coupling lay within 20% of the value that follows from measurements in five (listed by Devreese, arXiv:cond-mat/0004497) and was half of it in CuCl (whose measured phonon we took from memory), and holes, edges of d or f bands and compounds of Pb, Bi or Po weren't tested."}, "notes": ["Masses are in electron masses, at the polar phonons' energy from each band edge, and α is the Fröhlich coupling. The model leaves out short-range forces, which can trap a carrier whatever its α.", "Here k is in the reciprocal vectors of the cell that is given.", "The remaining notes are on the crystal's structure and ground state.", "The gap in r²SCAN is typically 20 to 30% too narrow, by our tests."], "caution": "Some of these results are doubtful; see the notes after them.", "values": {"electron_frohlich_coupling": 2.55, "electron_polaron_binding_meV": 130, "electron_polaron_mass_m_e": 0.72, "hole_frohlich_coupling": 7.0, "hole_polaron_binding_meV": null, "hole_polaron_mass_m_e": null, "mean_longitudinal_polar_phonon_meV": 49}, "structure": {"cell": {"a": 8.44, "b": 10.74, "c": 8.448, "beta": 111.07}, "sites": [["Ba", "8f", 0.2263, 0.0424, 0.4738], ["Zn", "4e", 0, 0.7416, 0.25], ["Si", "8f", 0.1141, 0.2816, 0.1371], ["O", "4e", 0, 0.3333, 0.25], ["O", "8f", 0.0286, 0.3525, 0.9555], ["O", "8f", 0.1093, 0.1323, 0.1322], ["O", "8f", 0.199, 0.1573, 0.7649]], "relaxed_in": "r²SCAN", "starting_structure": "a measured one from the Crystallography Open Database"}, "ground_state": {"method": "r²SCAN", "program": "dft", "energy_above_hull_meV_per_atom": 0, "magnetic_order": "none"}, "notes_on_the_results": {"notes": ["ε∞ is 2.99 and ε₀ is 9.01, and 1/ε∞ − 1/ε₀, as a mean over directions, is 0.222. The longitudinal polar modes that screen most lie between 27 and 126 meV. One mean stands for them only roughly.", "Electrons, at Γ: the conductivity mass is 0.43, and α uses ⟨√m⟩² = 0.43. Summed over the polar modes, α is 2.55, and with a mean phonon of 49 meV the length √(ħ/2mω) is 13.4 Å. The polaron is bound by 130 meV, and its mass is 0.72.", "Holes, at the zone-boundary point k = (0, 1, 0): the conductivity mass is 2.8, and α uses ⟨√m⟩² = 3.3. Summed over the polar modes, α is 7.00, and with a mean phonon of 50 meV the length √(ħ/2mω) is 4.9 Å. The polaron is bound by 404 meV, and its mass is 160. With the band's anisotropy, the coupling is taken to add to the polaron's mass as α = 8.84 would in a round band. By direction and band, the masses run from about 1.7 to 11 or more, so one mass stands for them only roughly. The polaron's binding and mass count as no value, since so strongly coupled a carrier may well trap itself and hop, which a large polaron's model doesn't describe."]}, "run_times": {"this_property": ["r²SCAN DFPT Γ-point phonons, permittivity and Born charges with their ground state (24 atoms, 30 k-points, 30-point k-mesh for the density and further k-points of its own for the field's response): 55 s on 16 vCPUs (Intel Xeon).", "r²SCAN single point with band energies, 2 runs (24 atoms, 30 k-points, bands at 105 k-points): 17 s each on 16 vCPUs (AMD EPYC).", "Together these used 24 vCPU-minutes."]}}